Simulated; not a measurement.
{"material": "amorphous SiO₂/largely crystalline HfO₂ with an oxide layer of 75% Be and 25% Sc", "family": "dipole layers between amorphous silica and largely crystalline hafnia", "design": {"dopant": "Sc", "codopant": "Be", "share": 75}, "added_cations_1e14_per_cm2": {"Be": 5.44, "Sc": 1.81}, "method": "Learned potentials made this structure. NEP89 quenched the two films, and PET-MAD relaxed them, and then, with every mass set to 25 u, melted the middle of the stack at 5000 K, held it at 3200 K for 4.5 ps, cooled it to 1400 K in 9 ps and then to 100 K, and relaxed it. r²SCAN at 500 eV (PAW, Γ point, dipole correction) then relaxed it for up to 12 steps, towards 0.12 eV/Å. Atoms tagged 0 stayed where the potentials put them, and those tagged 2 moved as one body. The undoped stacks' and crystalline oxides' values were calculated beforehand in the DFT code, with the same PAW files. A threshold shift is the vacuum step of a blank, which is the same stack with a layer of HfO₂, less this stack's.", "check_against_measurements": "This method missed its check: for six elements, differences between mean shifts were 0.32 V off, where 0.25 was allowed and predicting no change gives 0.44. That supports a large change's direction, and not its size. The other quantities are unchecked. No measured shift was compared for Be. Measured with Sc alone, in other stacks: −0.05 V for a whole film of its oxide, with fixed charge taken out (Adachi et al., ECS Transactions 11(4), 157, 2007).", "limits": "There is no silicon channel, gate metal or fixed charge, and the layer was put at the interface by hand. The potentials have no explicit long-range electrostatics. PET-MAD's energies favour large dipoles more than r²SCAN's do, so it probably exaggerates differences between layers. The slab's free faces can set its gap. The melt's height is fixed by an assumed volume for each oxide, which the added thickness mostly repeats.", "note": "This is one small glass. Its step scatters from glass to glass by 0.6 to 1.2 V, depending on the layer, so only the mean of many is a prediction. A state's shares are as the DFT code divides it among the atoms, and another division would give other shares.", "zero_of_the_shifts": "The blank only adds HfO₂ to HfO₂, which should shift nothing, yet its vacuum step lies 0.26 ± 0.05 V from that of the stack with no layer, for an unknown cause. So the zero of these shifts is unsure by about that much, and those from the blank were mostly more negative than the measured ones.", "threshold_shift_of_all_cells_V": {"mean": 0.051, "standard_error": 0.065, "cells": 128, "mean_from_the_stack_with_no_layer": 0.316}, "r2SCAN": {"vacuum_step_hafnia_less_silica_eV": -1.948, "slab_gap_eV": 3.385, "highest_filled_state_shares": {"O": 0.93, "Si": 0.07, "Hf": 0.0, "Be": 0.0, "Sc": 0.0}, "lowest_empty_state_shares": {"O": 0.29, "Si": 0.01, "Hf": 0.34, "Be": 0.0, "Sc": 0.36}, "threshold_shift_V": 0.998, "largest_force_left_eV_per_angstrom": 0.091, "dopants": {"Be": {"effective_coordination_number": 3.18, "oxygen_bond_angstrom": 1.561, "share_of_its_oxygens_on_Si": 0.69, "share_of_its_oxygens_on_Hf": 0.44}, "Sc": {"effective_coordination_number": 5.17, "oxygen_bond_angstrom": 2.125, "share_of_its_oxygens_on_Si": 0.31, "share_of_its_oxygens_on_Hf": 0.77}}, "Si_O_Si_bridges": 40, "oxygens_on_one_Si": 15, "O_O_bonds": 0}, "structure_from_the_learned_potentials": {"cell_angstrom": [10.5, 10.5, 28.0], "elements": "O O O O Si O O Si O O O Si O O Si O O Si O O O O O O O O O O Si O Si O Si O O Si O Si O O O O Si O Si O O Si O O Si Si Si O O Si O O O O O Si Si O Si Si O Si Si Si O O O O O O O O O O Hf Hf Hf Hf Hf O Hf O O Hf Hf O O O O O O O O Hf O O O Hf Hf O Hf O O Hf Hf O Hf O O Hf O O O O O O Hf O O Hf Hf Hf O O Hf Hf Hf O Hf O O O O O O O O O Be O O Be Be O O Sc O O O O Be Be Be O Sc", "tags": "01000010101100001000110010110110011101110110101010101000111111100011011021212121222121112212122222112212122111122221211112211211211122221111122111111111111111111", "positions_angstrom": [[1.927, 1.31, 7.767], [5.147, 1.64, 14.367], [3.949, 4.829, 5.996], [0.362, 1.265, 5.646], [1.901, 1.433, 6.134], [4.692, 8.739, 5.512], [4.457, 4.346, 12.618], [2.369, 4.428, 6.126], [5.296, 2.548, 17.855], [0.579, 6.617, 7.57], [9.924, 4.043, 11.608], [6.059, 4.378, 12.126], [9.398, 4.539, 7.347], [5.057, 4.369, 8.197], [8.849, 8.543, 6.192], [2.846, 0.21, 5.62], [5.616, 7.965, 12.449], [0.757, 1.27, 8.884], [10.086, 7.746, 5.47], [2.122, 8.178, 5.991], [7.672, 0.827, 13.836], [1.731, 4.642, 11.452], [7.41, 8.107, 5.559], [7.438, 3.297, 8.572], [2.842, 2.883, 15.579], [5.612, 6.641, 6.806], [4.971, 8.018, 9.789], [3.509, 9.131, 11.641], [5.364, 5.053, 6.766], [10.406, 6.62, 12.295], [6.358, 8.341, 13.828], [6.166, 9.104, 7.63], [8.04, 3.655, 7.095], [2.647, 0.419, 13.356], [0.059, 5.54, 9.644], [10.296, 8.419, 8.492], [9.86, 1.13, 8.079], [6.31, 1.508, 13.183], [5.432, 2.497, 10.052], [0.764, 2.691, 9.744], [2.357, 2.89, 5.572], [0.827, 0.228, 10.155], [7.194, 5.709, 14.522], [6.804, 4.389, 6.285], [0.769, 3.169, 11.288], [1.598, 4.3, 7.582], [3.354, 1.46, 11.03], [5.981, 8.136, 6.322], [5.737, 0.641, 11.958], [1.528, 5.65, 5.371], [4.856, 1.13, 10.66], [9.491, 1.085, 6.492], [6.064, 3.739, 9.314], [8.904, 10.156, 6.04], [3.611, 9.394, 7.818], [0.962, 7.053, 6.053], [1.016, 9.08, 12.276], [2.86, 8.666, 14.267], [6.918, 5.462, 12.945], [0.755, 9.373, 7.787], [6.281, 4.766, 10.568], [0.015, 9.664, 11.08], [4.456, 7.84, 11.32], [8.875, 8.168, 7.766], [4.966, 9.235, 8.709], [0.256, 5.11, 8.085], [3.582, 6.524, 11.446], [0.192, 5.453, 11.275], [3.306, 9.262, 6.218], [2.5, 9.341, 12.859], [5.166, 0.086, 9.509], [8.444, 2.309, 6.272], [2.567, 6.438, 22.567], [6.006, 0.04, 18.872], [2.562, 1.188, 22.57], [1.196, 2.193, 12.436], [6.064, 8.878, 22.625], [9.746, 5.126, 19.028], [4.312, 1.228, 20.615], [2.534, 10.414, 18.962], [9.565, 5.066, 21.095], [4.315, 2.481, 22.199], [0.816, 7.73, 22.197], [9.471, 4.309, 17.326], [7.813, 7.731, 22.197], [9.653, 0.245, 18.925], [0.766, 6.653, 18.56], [9.747, 7.827, 18.638], [7.814, 1.23, 20.614], [0.815, 2.48, 22.198], [0.933, 1.055, 18.411], [2.565, 8.878, 22.629], [2.635, 2.362, 18.472], [0.816, 3.952, 20.809], [0.811, 1.229, 20.613], [2.565, 3.629, 22.627], [9.563, 6.435, 22.567], [7.812, 6.48, 20.612], [2.54, 5.223, 18.983], [2.581, 7.28, 15.646], [6.063, 6.437, 22.567], [9.565, 3.626, 22.62], [4.434, 7.591, 16.584], [2.567, 10.316, 21.1], [9.806, 7.61, 13.973], [6.064, 1.188, 22.57], [6.064, 5.067, 21.096], [6.678, 2.966, 12.615], [9.128, 0.795, 16.301], [7.843, 7.282, 18.574], [4.261, 1.076, 18.541], [7.814, 9.203, 20.809], [6.065, 10.317, 21.1], [9.565, 8.875, 22.62], [6.065, 3.628, 22.624], [7.878, 0.664, 18.033], [4.312, 6.478, 20.61], [7.935, 8.588, 13.497], [7.992, 2.94, 17.669], [0.387, 2.846, 17.544], [7.868, 5.692, 17.298], [4.314, 3.951, 20.81], [4.314, 7.729, 22.197], [6.374, 4.494, 15.315], [0.791, 5.31, 16.933], [7.815, 2.481, 22.198], [2.798, 0.931, 15.298], [6.291, 4.135, 17.4], [4.315, 9.201, 20.81], [0.622, 7.489, 15.369], [2.297, 3.955, 17.36], [4.266, 6.543, 18.357], [9.566, 10.316, 21.098], [0.818, 9.203, 20.811], [2.565, 5.066, 21.097], [7.814, 3.953, 20.808], [5.839, 7.797, 18.651], [2.366, 7.499, 17.791], [1.202, 0.365, 16.322], [6.709, 0.662, 16.318], [9.886, 9.704, 14.388], [9.565, 1.184, 22.57], [0.814, 6.477, 20.613], [4.188, 4.865, 16.945], [7.918, 0.769, 15.376], [9.234, 10.215, 11.81], [2.97, 5.642, 14.662], [2.428, 1.407, 12.158], [10.256, 10.493, 15.634], [5.864, 5.232, 18.979], [8.77, 5.973, 14.745], [4.238, 4.24, 14.777], [5.695, 9.487, 14.763], [7.725, 9.051, 17.524], [6.365, 7.064, 14.861], [10.182, 8.37, 10.09], [3.243, 5.162, 11.886], [5.496, 0.468, 15.378], [8.723, 10.084, 13.263], [4.2, 0.222, 16.524], [5.77, 9.042, 16.989]]}, "structure_after_r2SCAN": {"cell_angstrom": [10.5, 10.5, 28.0], "elements": "O O O O Si O O Si O O O Si O O Si O O Si O O O O O O O O O O Si O Si O Si O O Si O Si O O O O Si O Si O O Si O O Si Si Si O O Si O O O O O Si Si O Si Si O Si Si Si O O O O O O O O O O Hf Hf Hf Hf Hf O Hf O O Hf Hf O O O O O O O O Hf O O O Hf Hf O Hf O O Hf Hf O Hf O O Hf O O O O O O Hf O O Hf Hf Hf O O Hf Hf Hf O Hf O O O O O O O O O Be O O Be Be O O Sc O O O O Be Be Be O Sc", "tags": "01000010101100001000110010110110011101110110101010101000111111100011011021212121222121112212122222112212122111122221211112211211211122221111122111111111111111111", "positions_angstrom": [[1.927, 1.31, 7.767], [5.176, 1.542, 14.372], [3.949, 4.829, 5.996], [0.362, 1.265, 5.646], [1.901, 1.433, 6.134], [4.692, 8.739, 5.512], [4.419, 4.204, 12.526], [2.369, 4.428, 6.126], [5.162, 2.185, 17.685], [0.579, 6.617, 7.57], [9.875, 3.981, 11.596], [6.028, 4.294, 12.091], [9.398, 4.539, 7.347], [5.057, 4.369, 8.197], [8.849, 8.543, 6.192], [2.846, 0.21, 5.62], [5.558, 7.722, 12.336], [0.757, 1.27, 8.884], [10.086, 7.746, 5.47], [2.122, 8.178, 5.991], [7.663, 0.703, 13.766], [1.685, 4.542, 11.468], [7.41, 8.107, 5.559], [7.438, 3.297, 8.572], [2.726, 2.569, 15.422], [5.612, 6.641, 6.806], [4.963, 7.955, 9.705], [3.484, 8.961, 11.575], [5.364, 5.053, 6.766], [10.396, 6.546, 12.269], [6.308, 8.197, 13.664], [6.166, 9.104, 7.63], [8.04, 3.655, 7.095], [2.646, 0.287, 13.209], [0.058, 5.51, 9.642], [10.325, 8.369, 8.442], [9.86, 1.13, 8.079], [6.309, 1.44, 13.16], [5.414, 2.491, 10.038], [0.747, 2.673, 9.744], [2.357, 2.89, 5.572], [0.833, 0.197, 10.129], [7.097, 5.597, 14.503], [6.804, 4.389, 6.285], [0.716, 3.091, 11.301], [1.598, 4.3, 7.582], [3.308, 1.446, 10.96], [5.981, 8.136, 6.322], [5.68, 0.625, 11.933], [1.528, 5.65, 5.371], [4.823, 1.13, 10.634], [9.491, 1.085, 6.492], [6.06, 3.728, 9.299], [8.904, 10.156, 6.04], [3.611, 9.394, 7.818], [0.962, 7.053, 6.053], [0.982, 9.006, 12.186], [2.727, 8.567, 14.217], [6.81, 5.421, 12.926], [0.75, 9.352, 7.744], [6.292, 4.735, 10.558], [-0.002, 9.607, 11.0], [4.41, 7.674, 11.194], [8.875, 8.168, 7.766], [4.966, 9.235, 8.709], [0.256, 5.11, 8.085], [3.536, 6.36, 11.27], [0.174, 5.373, 11.258], [3.306, 9.262, 6.218], [2.46, 9.206, 12.763], [5.17, 0.066, 9.518], [8.444, 2.309, 6.272], [2.482, 5.991, 22.391], [5.932, -0.36, 18.725], [2.478, 0.742, 22.394], [1.128, 2.071, 12.413], [5.98, 8.431, 22.45], [9.679, 4.676, 18.864], [4.227, 0.781, 20.44], [2.456, 9.992, 18.787], [9.48, 4.62, 20.92], [4.23, 2.035, 22.024], [0.731, 7.283, 22.022], [9.387, 3.885, 17.157], [7.729, 7.284, 22.021], [9.582, -0.201, 18.788], [0.665, 6.224, 18.38], [9.656, 7.397, 18.528], [7.729, 0.784, 20.439], [0.73, 2.033, 22.022], [0.851, 0.636, 18.258], [2.48, 8.432, 22.453], [2.546, 1.934, 18.317], [0.732, 3.505, 20.634], [0.726, 0.783, 20.438], [2.48, 3.183, 22.451], [9.479, 5.988, 22.392], [7.727, 6.034, 20.437], [2.442, 4.817, 18.814], [2.477, 7.043, 15.493], [5.978, 5.99, 22.392], [9.48, 3.179, 22.445], [4.307, 7.265, 16.409], [2.482, 9.87, 20.925], [9.706, 7.445, 13.929], [5.98, 0.742, 22.394], [5.98, 4.62, 20.921], [6.693, 2.908, 12.616], [9.09, 0.497, 16.235], [7.753, 6.88, 18.422], [4.191, 0.666, 18.369], [7.73, 8.757, 20.634], [5.98, 9.87, 20.924], [9.48, 8.428, 22.445], [5.98, 3.182, 22.448], [7.806, 0.259, 17.932], [4.228, 6.032, 20.435], [7.871, 8.456, 13.323], [7.872, 2.554, 17.513], [0.304, 2.449, 17.44], [7.807, 5.296, 17.163], [4.23, 3.505, 20.634], [4.23, 7.282, 22.022], [6.238, 4.371, 15.212], [0.685, 4.901, 16.741], [7.73, 2.035, 22.022], [2.732, 0.609, 15.174], [6.194, 3.752, 17.236], [4.23, 8.755, 20.635], [0.515, 7.288, 15.336], [2.184, 3.536, 17.225], [4.161, 6.167, 18.173], [9.482, 9.87, 20.922], [0.734, 8.756, 20.635], [2.48, 4.62, 20.922], [7.729, 3.506, 20.633], [5.758, 7.39, 18.424], [2.273, 7.1, 17.654], [1.144, 0.028, 16.181], [6.673, 0.282, 16.204], [9.811, 9.522, 14.262], [9.48, 0.738, 22.394], [0.729, 6.031, 20.437], [4.063, 4.526, 16.769], [7.89, 0.502, 15.294], [9.201, 10.155, 11.702], [2.868, 5.443, 14.452], [2.358, 1.299, 12.059], [10.209, 10.242, 15.522], [5.772, 4.819, 18.812], [8.684, 5.818, 14.674], [4.103, 3.998, 14.658], [5.563, 9.341, 14.515], [7.674, 8.66, 17.375], [6.375, 7.029, 14.856], [10.218, 8.299, 10.034], [3.214, 5.034, 11.828], [5.439, 0.246, 15.277], [8.678, 9.944, 13.128], [4.151, -0.099, 16.36], [5.755, 8.624, 16.701]]}, "run_times": ["melt and quench of 2 cells with the learned potential PET-MAD, 64 runs (161 atoms): 1,920 to 4,810 s each on 4 vCPUs (AMD EPYC, Intel Xeon).", "r²SCAN relaxation, 128 runs (161 atoms): 111 to 1,269 s each on 16 vCPUs (AMD EPYC, Intel Xeon).", "HSE06 single point, 4 runs (161 atoms): 605 to 812 s each on 16 vCPUs (AMD EPYC, Intel Xeon)."]}